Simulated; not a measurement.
{"material": "amorphous SiO₂/largely crystalline HfO₂ with an oxide layer of 75% Mo and 25% Ta", "family": "dipole layers between amorphous silica and largely crystalline hafnia", "design": {"dopant": "Ta", "codopant": "Mo", "share": 75}, "added_cations_1e14_per_cm2": {"Mo": 5.44, "Ta": 1.81}, "method": "Learned potentials made this structure. NEP89 quenched the two films, and PET-MAD relaxed them, and then, with every mass set to 25 u, melted the middle of the stack at 5000 K, held it at 3200 K for 4.5 ps, cooled it to 1400 K in 9 ps and then to 100 K, and relaxed it. r²SCAN at 500 eV (PAW, Γ point, dipole correction) then relaxed it for up to 12 steps, towards 0.12 eV/Å. Atoms tagged 0 stayed where the potentials put them, and those tagged 2 moved as one body. The undoped stacks' and crystalline oxides' values were calculated beforehand in the DFT code, with the same PAW files. A threshold shift is the vacuum step of a blank, which is the same stack with a layer of HfO₂, less this stack's.", "check_against_measurements": "This method missed its check: for six elements, differences between mean shifts were 0.32 V off, where 0.25 was allowed and predicting no change gives 0.44. That supports a large change's direction, and not its size. The other quantities are unchecked. No measured shift was compared for Mo.", "limits": "There is no silicon channel, gate metal or fixed charge, and the layer was put at the interface by hand. The potentials have no explicit long-range electrostatics. PET-MAD's energies favour large dipoles more than r²SCAN's do, so it probably exaggerates differences between layers. The slab's free faces can set its gap. The melt's height is fixed by an assumed volume for each oxide, which the added thickness mostly repeats.", "note": "This is one small glass. Its step scatters from glass to glass by 0.6 to 1.2 V, depending on the layer, so only the mean of many is a prediction. A state's shares are as the DFT code divides it among the atoms, and another division would give other shares.", "zero_of_the_shifts": "The blank only adds HfO₂ to HfO₂, which should shift nothing, yet its vacuum step lies 0.26 ± 0.05 V from that of the stack with no layer, for an unknown cause. So the zero of these shifts is unsure by about that much, and those from the blank were mostly more negative than the measured ones.", "threshold_shift_of_all_cells_V": {"mean": -0.42, "standard_error": 0.08, "cells": 127, "mean_from_the_stack_with_no_layer": -0.156}, "r2SCAN": {"vacuum_step_hafnia_less_silica_eV": -1.071, "slab_gap_eV": 1.787, "highest_filled_state_shares": {"O": 0.96, "Si": 0.0, "Hf": 0.04, "Mo": 0.0, "Ta": 0.0}, "lowest_empty_state_shares": {"O": 0.35, "Si": 0.0, "Hf": 0.02, "Mo": 0.62, "Ta": 0.01}, "threshold_shift_V": 0.187, "largest_force_left_eV_per_angstrom": 0.111, "dopants": {"Mo": {"effective_coordination_number": 4.11, "oxygen_bond_angstrom": 1.801, "share_of_its_oxygens_on_Si": 0.08, "share_of_its_oxygens_on_Hf": 0.58}, "Ta": {"effective_coordination_number": 4.31, "oxygen_bond_angstrom": 1.883, "share_of_its_oxygens_on_Si": 0.0, "share_of_its_oxygens_on_Hf": 0.78}}, "Si_O_Si_bridges": 47, "oxygens_on_one_Si": 2, "O_O_bonds": 0}, "structure_from_the_learned_potentials": {"cell_angstrom": [10.5, 10.5, 31.0], "elements": "O Si O O O O Si O O O Si O O Si O O Si Si Si O O Si O O O Si Si O Si O O O Si O O Si Si O O Si O Si O Si O O O O Si Si O O Si O O Si O O Si O O O O O O O Si O O O Si O O O Hf O O O O O Hf O O Hf O O Hf O O O Hf O O O Hf O O O Hf O Hf O O O O O O O O O O O Hf O O Hf Hf Hf O O Hf O O Hf Hf Hf Hf Hf Hf Hf O O O Hf Hf Hf O O O O O O Hf O O O O O Mo O O Ta O O Mo Mo O Mo O O O O Mo O O O O O Ta O O O Mo O O", "tags": "0100100010110011011101001011001101001001100010000001001000010111011011111122122211121122122121122121112221121222221121222221212221111111211112121111111111111111111111111111111", "positions_angstrom": [[7.891, 5.193, 6.598], [9.307, 1.805, 10.66], [6.822, 0.282, 8.328], [1.609, 0.13, 8.279], [1.9, 1.407, 10.539], [0.536, 1.276, 6.157], [8.693, 3.921, 7.263], [8.406, 7.182, 8.3], [3.338, 9.28, 12.051], [0.491, 7.145, 8.192], [8.878, 4.697, 10.366], [7.789, 1.742, 10.144], [2.058, 3.404, 5.649], [9.74, 7.282, 9.238], [9.754, 6.087, 10.373], [6.988, 8.847, 10.214], [4.563, 2.6, 8.537], [2.26, 8.15, 11.725], [3.707, 4.075, 11.022], [7.37, 5.066, 10.81], [5.439, 8.671, 8.032], [9.829, 9.355, 11.455], [3.94, 5.146, 5.51], [1.858, 6.798, 5.919], [2.943, 5.133, 10.084], [4.308, 0.776, 6.208], [6.007, 5.872, 11.148], [0.78, 8.814, 11.959], [6.03, 9.64, 9.182], [7.02, 7.79, 6.126], [6.828, 0.381, 14.967], [4.004, 1.16, 12.235], [7.302, 1.797, 8.594], [9.767, 8.744, 9.943], [4.41, 7.724, 5.764], [0.564, 7.515, 6.596], [6.993, 8.598, 11.827], [9.622, 7.086, 5.968], [4.414, 2.258, 5.46], [2.537, 1.809, 11.981], [4.144, 9.953, 17.264], [1.221, 1.483, 9.081], [6.127, 2.892, 8.635], [3.434, 6.524, 6.246], [4.986, 4.757, 11.756], [3.928, 3.719, 7.582], [5.436, 10.142, 5.851], [4.317, 1.161, 7.8], [8.194, 6.815, 6.719], [3.628, 3.622, 5.994], [8.135, 2.38, 7.31], [8.347, 3.143, 16.696], [0.884, 2.815, 6.578], [3.536, 6.479, 7.856], [10.135, 1.567, 9.3], [1.424, 10.497, 6.657], [8.848, 4.271, 8.823], [2.868, 0.084, 5.92], [5.616, 8.594, 6.415], [9.486, 3.374, 11.182], [0.703, 9.109, 6.338], [6.438, 7.098, 12.129], [2.719, 3.415, 12.112], [4.881, 10.291, 10.133], [10.112, 3.799, 6.489], [4.061, 2.815, 10.044], [3.557, 6.5, 9.469], [1.507, 2.741, 8.094], [5.14, 6.542, 9.926], [0.225, 3.885, 14.126], [4.573, 10.234, 11.73], [2.633, 7.639, 10.212], [6.845, 9.912, 17.411], [3.02, 0.697, 21.758], [10.113, 0.577, 24.011], [8.366, 9.961, 23.724], [0.039, 8.393, 21.108], [6.614, 9.639, 25.536], [8.364, 7.237, 23.532], [8.361, 1.988, 23.524], [5.537, 9.562, 15.672], [3.224, 5.921, 21.832], [1.769, 2.252, 15.78], [4.862, 8.492, 25.113], [10.044, 5.918, 21.801], [7.976, 9.477, 21.075], [1.362, 8.493, 25.117], [1.362, 4.715, 23.726], [7.978, 1.074, 19.428], [4.862, 9.962, 23.721], [8.362, 3.238, 25.11], [6.119, 2.076, 17.105], [8.363, 4.712, 23.724], [2.132, 9.477, 19.102], [8.466, 7.508, 21.002], [3.114, 1.946, 25.48], [3.117, 7.197, 25.489], [1.271, 6.593, 15.286], [6.613, 5.826, 24.015], [9.409, 10.468, 17.056], [6.744, 10.0, 19.456], [9.493, 1.523, 14.929], [4.86, 4.714, 23.725], [6.609, 7.198, 25.484], [6.612, 1.946, 25.478], [5.075, 8.971, 20.097], [3.454, 1.982, 17.869], [4.859, 7.239, 23.529], [1.994, 4.657, 17.91], [4.86, 1.988, 23.524], [10.109, 1.945, 25.483], [1.362, 9.963, 23.724], [3.112, 0.577, 24.009], [1.359, 7.241, 23.534], [1.323, 4.228, 20.661], [8.511, 1.055, 21.294], [8.364, 8.491, 25.115], [4.716, 7.402, 21.382], [3.111, 9.639, 25.537], [1.359, 1.99, 23.527], [4.861, 3.238, 25.11], [10.114, 9.638, 25.54], [10.11, 7.196, 25.492], [1.442, 6.954, 21.395], [10.112, 5.828, 24.018], [1.162, 6.349, 17.356], [1.361, 3.241, 25.112], [6.614, 0.575, 24.009], [3.111, 5.829, 24.017], [4.662, 1.71, 21.386], [2.84, 7.403, 16.961], [4.304, 3.379, 20.392], [6.522, 0.963, 21.878], [3.12, 4.898, 19.485], [3.667, 8.296, 18.535], [1.358, 10.04, 21.017], [6.612, 4.387, 25.538], [6.655, 6.758, 21.598], [2.763, 8.47, 21.471], [5.369, 7.786, 17.34], [7.036, 3.652, 19.049], [10.112, 4.386, 25.54], [7.905, 1.059, 16.387], [3.11, 4.387, 25.54], [5.928, 9.677, 12.469], [7.753, 8.072, 19.076], [7.317, 5.743, 17.353], [9.881, 3.57, 18.871], [2.951, 6.969, 14.723], [1.604, 10.286, 16.557], [9.677, 0.502, 11.574], [7.154, 7.629, 17.261], [7.172, 8.19, 15.506], [9.203, 3.121, 21.373], [0.53, 2.28, 14.489], [8.642, 4.495, 17.751], [4.166, 0.853, 15.194], [5.528, 2.897, 18.55], [2.518, 7.012, 12.867], [8.96, 5.685, 19.625], [5.32, 1.17, 19.534], [4.065, 8.432, 14.776], [10.059, 4.371, 20.536], [1.425, 1.394, 13.102], [3.889, 5.599, 14.911], [0.127, 0.283, 19.529], [4.61, 4.316, 18.051], [10.293, 0.52, 21.969], [0.37, 9.781, 17.96], [8.54, 8.783, 12.29], [4.315, 6.57, 19.57], [10.451, 7.975, 17.856], [3.089, 0.906, 16.569], [1.753, 6.627, 19.441], [9.86, 5.364, 16.858]]}, "structure_after_r2SCAN": {"cell_angstrom": [10.5, 10.5, 31.0], "elements": "O Si O O O O Si O O O Si O O Si O O Si Si Si O O Si O O O Si Si O Si O O O Si O O Si Si O O Si O Si O Si O O O O Si Si O O Si O O Si O O Si O O O O O O O Si O O O Si O O O Hf O O O O O Hf O O Hf O O Hf O O O Hf O O O Hf O O O Hf O Hf O O O O O O O O O O O Hf O O Hf Hf Hf O O Hf O O Hf Hf Hf Hf Hf Hf Hf O O O Hf Hf Hf O O O O O O Hf O O O O O Mo O O Ta O O Mo Mo O Mo O O O O Mo O O O O O Ta O O O Mo O O", "tags": "0100100010110011011101001011001101001001100010000001001000010111011011111122122211121122122121122121112221121222221121222221212221111111211112121111111111111111111111111111111", "positions_angstrom": [[7.891, 5.193, 6.598], [9.305, 1.807, 10.661], [6.822, 0.282, 8.328], [1.609, 0.13, 8.279], [1.902, 1.405, 10.539], [0.536, 1.276, 6.157], [8.693, 3.921, 7.263], [8.406, 7.182, 8.3], [3.325, 9.29, 12.042], [0.491, 7.145, 8.192], [8.873, 4.699, 10.364], [7.789, 1.741, 10.142], [2.058, 3.404, 5.649], [9.74, 7.282, 9.238], [9.749, 6.091, 10.373], [6.99, 8.846, 10.21], [4.563, 2.6, 8.537], [2.26, 8.146, 11.72], [3.7, 4.075, 11.023], [7.361, 5.062, 10.795], [5.439, 8.671, 8.032], [9.829, 9.352, 11.45], [3.94, 5.146, 5.51], [1.858, 6.798, 5.919], [2.933, 5.132, 10.085], [4.308, 0.776, 6.208], [6.002, 5.867, 11.144], [0.776, 8.801, 11.955], [6.03, 9.64, 9.182], [7.02, 7.79, 6.126], [6.837, 0.259, 14.945], [4.028, 1.164, 12.224], [7.302, 1.797, 8.594], [9.764, 8.747, 9.936], [4.41, 7.724, 5.764], [0.564, 7.515, 6.596], [6.993, 8.594, 11.821], [9.622, 7.086, 5.968], [4.414, 2.258, 5.46], [2.552, 1.796, 11.977], [4.101, 9.778, 17.248], [1.221, 1.483, 9.081], [6.127, 2.892, 8.635], [3.434, 6.524, 6.246], [4.976, 4.76, 11.758], [3.928, 3.719, 7.582], [5.436, 10.142, 5.851], [4.317, 1.161, 7.8], [8.194, 6.815, 6.719], [3.628, 3.622, 5.994], [8.135, 2.38, 7.31], [8.39, 2.976, 16.7], [0.884, 2.815, 6.578], [3.536, 6.479, 7.856], [10.136, 1.571, 9.302], [1.424, 10.497, 6.657], [8.848, 4.271, 8.823], [2.868, 0.084, 5.92], [5.616, 8.594, 6.415], [9.48, 3.376, 11.179], [0.703, 9.109, 6.338], [6.442, 7.093, 12.12], [2.714, 3.404, 12.109], [4.877, 10.284, 10.127], [10.112, 3.799, 6.489], [4.061, 2.819, 10.042], [3.55, 6.498, 9.468], [1.507, 2.741, 8.094], [5.132, 6.536, 9.924], [0.213, 3.75, 14.153], [4.573, 10.23, 11.723], [2.633, 7.644, 10.203], [6.813, 9.755, 17.37], [3.111, 0.503, 21.687], [10.201, 0.398, 23.933], [8.454, 9.782, 23.646], [0.132, 8.18, 21.034], [6.702, 9.46, 25.458], [8.452, 7.058, 23.454], [8.449, 1.808, 23.447], [5.52, 9.461, 15.647], [3.323, 5.751, 21.758], [1.775, 2.157, 15.829], [4.95, 8.312, 25.036], [10.059, 5.766, 21.709], [8.062, 9.3, 20.994], [1.45, 8.314, 25.039], [1.45, 4.536, 23.649], [7.995, 0.916, 19.345], [4.95, 9.783, 23.644], [8.45, 3.059, 25.033], [6.146, 1.918, 17.035], [8.451, 4.533, 23.647], [2.155, 9.388, 19.05], [8.54, 7.336, 20.929], [3.202, 1.767, 25.403], [3.205, 7.018, 25.411], [1.315, 6.383, 15.22], [6.701, 5.647, 23.938], [9.366, 10.191, 17.03], [6.778, 9.831, 19.413], [9.544, 1.352, 14.957], [4.948, 4.535, 23.648], [6.697, 7.019, 25.406], [6.7, 1.767, 25.401], [5.102, 8.805, 20.044], [3.464, 1.824, 17.898], [4.947, 7.06, 23.451], [2.025, 4.531, 17.897], [4.948, 1.809, 23.447], [10.197, 1.766, 25.406], [1.45, 9.784, 23.646], [3.2, 0.398, 23.932], [1.447, 7.062, 23.457], [1.387, 4.308, 20.587], [8.619, 0.864, 21.186], [8.452, 8.312, 25.037], [4.819, 7.222, 21.323], [3.199, 9.46, 25.459], [1.447, 1.811, 23.449], [4.949, 3.059, 25.033], [10.202, 9.458, 25.462], [10.198, 7.016, 25.415], [1.518, 6.718, 21.299], [10.2, 5.649, 23.941], [1.227, 6.204, 17.264], [1.449, 3.062, 25.035], [6.702, 0.396, 23.931], [3.199, 5.65, 23.94], [4.739, 1.534, 21.326], [2.89, 7.282, 16.834], [4.364, 3.211, 20.349], [6.609, 0.772, 21.781], [3.246, 4.74, 19.418], [3.627, 8.071, 18.554], [1.427, 9.844, 20.967], [6.7, 4.208, 25.461], [6.749, 6.576, 21.551], [2.826, 8.26, 21.37], [5.352, 7.618, 17.361], [7.08, 3.485, 18.982], [10.2, 4.207, 25.463], [7.943, 0.898, 16.35], [3.198, 4.208, 25.463], [5.921, 9.664, 12.46], [7.784, 7.9, 19.002], [7.363, 5.583, 17.239], [9.977, 3.407, 18.813], [2.994, 6.862, 14.689], [1.56, 10.185, 16.534], [9.677, 0.499, 11.57], [7.122, 7.483, 17.199], [7.097, 8.052, 15.448], [9.331, 2.92, 21.315], [0.566, 2.154, 14.522], [8.665, 4.368, 17.714], [4.145, 0.746, 15.205], [5.57, 2.716, 18.487], [2.523, 6.996, 12.842], [8.969, 5.495, 19.546], [5.367, 1.006, 19.466], [4.099, 8.333, 14.712], [10.1, 4.206, 20.444], [1.475, 1.332, 13.11], [3.962, 5.506, 14.792], [0.062, 0.066, 19.52], [4.662, 4.144, 17.975], [10.385, 0.331, 21.913], [0.358, 9.601, 17.94], [8.54, 8.779, 12.283], [4.487, 6.361, 19.526], [10.521, 7.771, 17.847], [3.091, 0.744, 16.597], [2.023, 6.631, 19.3], [9.922, 5.17, 16.823]]}, "run_times": ["melt and quench of 2 cells with the learned potential PET-MAD, 64 runs (175 atoms): 2,414 to 6,155 s each on 4 vCPUs (AMD EPYC, Intel Xeon).", "r²SCAN relaxation, 128 runs (175 atoms): 132 to 1,248 s each on 16 vCPUs (AMD EPYC, Intel Xeon).", "HSE06 single point, 4 runs (175 atoms): 655 to 1,782 s each on 16 vCPUs (AMD EPYC, Intel Xeon)."]}